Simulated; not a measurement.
{"material": "amorphous Hf₈₈Ti₁₂ oxide", "family": "amorphous high-κ oxides", "design": {"base": "Hf", "second": "Ti", "second_percent": 12, "third": null, "third_percent": 0, "fourth": null, "fourth_percent": 0, "nitrogen": 0}, "nominal_atomic_percent": {"Hf": 29.33, "O": 66.67, "Ti": 4.0}, "method": "One cell of this glass, which learned potentials quenched from the melt and DFT then relaxed. One cell's values scatter about the glass's. Springs kept the hot anions from pairing. So fast a quench leaves more disorder than a real glass has, and the composition may really crystallise or unmix. VASP then calculated the cells in r²SCAN+rVV10 at one k-point, without spin. A cell counts as relaxed if no force is over 0.15 eV/Å. A learned potential proposes how the ions follow a strain or a field, and directions in which it slides are pinned. That can leave one cell's modulus a fifth too high. The moduli are Voigt's averages, an upper bound. Neighbours are counted within 1.32 times the cation's usual distance to its three nearest anions, and their means are over the cations. The mean bond length averages each kind of bond's median. The formation energy is from the elements' crystals and molecules, whose runs had their own cutoff and k-meshes, with no correction. The electrons' responses are plain r²SCAN's. The spectrum is of independent electrons on a finer mesh, with the empty bands raised by HSE06's shift. Tauc's line is fitted where α is 30,000 to 200,000 per cm, and no gap is given where it ends well below the cells' lowest transitions. The index is at 633 nm, from ε∞ in a finite field, with that spectrum's dispersion.", "check_against_measurements": {"summary": "Against measurements on dense films and bulk glasses of oxides and oxynitrides, this method's mean error, and its root-mean-square error in a change, were: density 1% low and 5% (45 cases); Young's modulus 18% low and 21% (29 cases); index 1% high and 3% (34 cases); dielectric constant κ 3% low and 37% (76 cases); Tauc gap 13% low and 23% (31 cases, and 1 with no value). Over amorphous materials of all sorts, they were 1% high and 2% for 50 bond lengths, and 1% high and 13% for 53 coordination numbers. No formation energy or thermal conductivity was compared.", "properties": {"density": {"bar": "met", "least_change_taken_as_resolved": "12%"}, "Young's modulus": {"bar": "missed, with an error in a change of 21% (23% among films), against a bar of 11% and 64% for predicting no change", "least_change_taken_as_resolved": "26%"}, "refractive index": {"bar": "missed, with an error in a change of 4.1% among films, against a bar of 3.5% and 19% for predicting no change", "least_change_taken_as_resolved": "7%"}, "dielectric constant κ": {"bar": "missed, with an error in a change of 37% (45% among films), against a bar of 15% and 90% for predicting no change", "least_change_taken_as_resolved": "57%"}, "Tauc gap": {"bar": "missed, with an error in a change of 23%, against a bar of 9% and 39% for predicting no change", "least_change_taken_as_resolved": "26%"}, "mean bond length": {"bar": "missed, with an error in a change of 2.7% among films, against a bar of 2% and 22% for predicting no change", "least_change_taken_as_resolved": "4%"}, "mean coordination number": {"bar": "missed, with an error in a change of 13% (15% among films), against a bar of 10% and 69% for predicting no change", "least_change_taken_as_resolved": "17%"}}}, "atoms_in_the_cell": {"Hf": 29, "O": 66, "Ti": 4}, "density_g_per_cm3": 8.745, "youngs_modulus_gpa": 128.67, "mean_coordination": 6.091, "mean_bond_length_angstrom": 2.078, "formation_energy_ev_per_atom": -3.684, "static_dielectric_constant": 18.946, "refractive_index": 2.114, "tauc_gap_ev": 4.158, "bulk_modulus_gpa": 131.245, "shear_modulus_gpa": 48.133, "electronic_dielectric_constant": 4.328, "hse06_gap_between_levels_at_gamma_ev": 4.541, "failures": [], "structure_from_the_learned_potential": {"cubic_cell_side_angstrom": 10.708, "positions_angstrom": {"Hf": [[8.086, 7.034, 10.659], [3.06, 8.212, 0.959], [0.693, 7.68, 9.57], [10.233, 8.816, 6.609], [1.851, 6.467, 6.162], [0.881, 7.395, 3.215], [0.704, 5.069, 0.93], [6.3, 4.985, 8.713], [4.316, 8.554, 4.219], [9.623, 1.032, 4.901], [4.265, 7.745, 8.599], [3.111, 0.154, 6.801], [8.367, 9.312, 3.124], [4.292, 5.3, 4.217], [6.078, 9.562, 0.84], [6.878, 7.666, 6.105], [2.664, 4.72, 9.074], [5.294, 1.814, 9.471], [7.164, 3.568, 5.046], [8.793, 2.904, 10.014], [2.098, 0.592, 10.027], [1.673, 0.114, 3.573], [6.729, 0.267, 6.25], [8.698, 6.002, 3.402], [2.879, 2.636, 1.739], [6.996, 1.799, 2.113], [10.342, 2.026, 1.997], [9.198, 5.161, 7.154], [10.546, 1.53, 8.024]], "O": [[5.208, 6.872, 5.164], [0.528, 1.782, 3.831], [3.025, 9.887, 4.903], [6.088, 2.001, 3.962], [9.826, 3.834, 0.712], [8.858, 4.821, 5.074], [5.842, 9.304, 5.251], [3.768, 0.759, 8.623], [6.105, 6.015, 10.532], [3.259, 6.118, 7.634], [7.396, 9.254, 7.25], [6.093, 0.823, 0.332], [1.919, 3.239, 7.904], [9.747, 7.91, 2.816], [4.58, 8.889, 2.23], [4.87, 1.007, 6.062], [10.679, 2.36, 6.166], [2.862, 7.037, 9.911], [6.551, 0.645, 8.265], [1.874, 6.699, 1.537], [4.566, 8.885, 10.325], [3.451, 1.161, 3.186], [8.298, 5.663, 9.074], [5.107, 3.812, 5.426], [2.608, 1.892, 5.619], [1.894, 9.06, 2.535], [3.861, 3.578, 3.22], [4.643, 6.047, 2.319], [6.706, 4.939, 3.524], [8.606, 1.644, 0.936], [9.635, 3.422, 8.275], [9.799, 0.04, 2.832], [8.961, 0.987, 9.26], [7.765, 7.558, 4.287], [2.83, 7.028, 4.33], [7.203, 4.578, 6.915], [0.379, 7.498, 5.174], [7.389, 8.99, 9.968], [1.413, 0.214, 7.994], [10.638, 5.603, 2.859], [1.737, 9.29, 10.474], [3.728, 8.992, 7.274], [9.799, 8.873, 8.774], [0.821, 5.581, 9.534], [8.887, 7.168, 6.722], [6.829, 10.534, 2.511], [5.935, 6.895, 7.878], [1.059, 7.849, 7.567], [3.616, 1.714, 0.115], [2.581, 4.256, 0.306], [8.627, 2.429, 3.403], [7.91, 1.901, 5.94], [0.575, 1.819, 9.94], [1.478, 0.951, 1.511], [5.948, 3.4, 1.354], [7.981, 5.695, 1.514], [10.051, 7.077, 0.216], [7.39, 8.227, 1.576], [4.581, 3.85, 8.929], [8.258, 10.18, 4.928], [0.39, 10.186, 5.174], [0.478, 5.095, 6.62], [1.124, 3.468, 2.119], [9.5, 0.044, 7.042], [6.924, 3.194, 9.516], [2.547, 4.704, 5.26]], "Ti": [[6.094, 5.177, 1.625], [8.247, 10.074, 8.726], [1.541, 3.362, 6.146], [4.334, 2.21, 4.564]]}}, "structure_relaxed_by_dft": {"cubic_cell_side_angstrom": 10.684, "positions_angstrom": {"Hf": [[8.06, 7.02, 10.613], [3.088, 8.149, 0.971], [0.685, 7.686, 9.563], [10.202, 8.804, 6.611], [1.848, 6.473, 6.158], [0.889, 7.369, 3.21], [0.69, 5.061, 0.917], [6.273, 4.963, 8.678], [4.311, 8.537, 4.218], [9.603, 1.038, 4.885], [4.262, 7.725, 8.581], [3.088, 0.154, 6.783], [8.359, 9.277, 3.13], [4.288, 5.292, 4.205], [6.072, 9.536, 0.852], [6.871, 7.638, 6.098], [2.65, 4.723, 9.055], [5.264, 1.818, 9.461], [7.147, 3.558, 5.018], [8.769, 2.921, 9.991], [2.09, 0.585, 10.015], [1.662, 0.109, 3.555], [6.72, 0.256, 6.23], [8.679, 5.983, 3.369], [2.87, 2.641, 1.733], [6.964, 1.793, 2.098], [10.319, 2.025, 1.983], [9.179, 5.138, 7.132], [10.533, 1.542, 8.012]], "O": [[5.206, 6.854, 5.154], [0.538, 1.786, 3.819], [3.027, 9.876, 4.885], [6.069, 1.992, 3.944], [9.78, 3.844, 0.728], [8.835, 4.811, 5.048], [5.851, 9.283, 5.223], [3.758, 0.75, 8.603], [6.072, 6.008, 10.489], [3.263, 6.108, 7.61], [7.402, 9.225, 7.234], [6.064, 0.82, 0.342], [1.887, 3.229, 7.887], [9.732, 7.873, 2.806], [4.588, 8.886, 2.236], [4.857, 0.99, 6.047], [10.646, 2.357, 6.145], [2.884, 6.979, 9.899], [6.54, 0.628, 8.249], [1.856, 6.671, 1.523], [4.571, 8.853, 10.303], [3.436, 1.171, 3.179], [8.273, 5.619, 9.056], [5.091, 3.795, 5.417], [2.603, 1.893, 5.615], [1.909, 9.021, 2.528], [3.846, 3.585, 3.208], [4.618, 6.081, 2.297], [6.66, 4.919, 3.501], [8.58, 1.654, 0.929], [9.614, 3.42, 8.25], [9.805, 0.029, 2.838], [8.951, 1.001, 9.249], [7.753, 7.526, 4.276], [2.826, 7.009, 4.326], [7.178, 4.572, 6.88], [0.381, 7.51, 5.17], [7.383, 8.971, 9.953], [1.402, 0.202, 7.999], [10.62, 5.58, 2.859], [1.764, 9.255, 10.457], [3.732, 8.97, 7.24], [9.779, 8.843, 8.765], [0.813, 5.579, 9.497], [8.87, 7.14, 6.717], [6.846, 10.51, 2.51], [5.936, 6.884, 7.862], [1.068, 7.837, 7.563], [3.611, 1.711, 0.115], [2.567, 4.24, 0.299], [8.599, 2.419, 3.393], [7.887, 1.895, 5.919], [0.567, 1.835, 9.94], [1.479, 0.946, 1.503], [5.899, 3.391, 1.323], [7.935, 5.681, 1.491], [10.02, 7.034, 0.227], [7.386, 8.196, 1.578], [4.555, 3.834, 8.902], [8.271, 10.132, 4.94], [0.413, 10.189, 5.187], [0.476, 5.093, 6.596], [1.114, 3.462, 2.114], [9.474, 0.056, 7.048], [6.899, 3.172, 9.467], [2.553, 4.7, 5.266]], "Ti": [[6.055, 5.173, 1.602], [8.212, 10.081, 8.709], [1.525, 3.368, 6.125], [4.313, 2.2, 4.569]]}}, "run_times": ["melt and quench on the learned potential PET-MAD-S 1.6 (with VASP's single points, to correct its pressure), 6 runs (99 atoms): 4,747 to 7,770 s each on 4 vCPUs (AMD EPYC).", "r²SCAN+rVV10 relaxation in VASP, 6 runs (99 atoms): 330 to 4,049 s each on 16 vCPUs (AMD EPYC, Intel Xeon).", "r²SCAN response to a field in VASP, 4 runs (99 atoms): 1,627 to 2,556 s each on 16 vCPUs (AMD EPYC).", "r²SCAN+rVV10 force constants in VASP, 4 runs (99 atoms): 710 to 2,202 s each on 16 vCPUs (AMD EPYC, Intel Xeon).", "r²SCAN+rVV10 elastic constants in VASP, 6 runs (99 atoms): 1,058 to 2,386 s each on 16 vCPUs (AMD EPYC, Intel Xeon).", "HSE06 levels in VASP, 4 runs (99 atoms): 176 to 310 s each on 16 vCPUs (AMD EPYC, Intel Xeon).", "r²SCAN optical spectrum in VASP, 4 runs (99 atoms): 603 to 1,171 s each on 16 vCPUs (AMD EPYC, Intel Xeon)."]}